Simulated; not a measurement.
{"formula": "CaPtSn4", "space_group": "P2_1/m", "property": "relaxed structure and formation energy", "method": {"name": "r²SCAN", "program": "our DFT code", "known_error": "On alloys and other crystals with few anions or none in our tests, it missed measured formation enthalpies by 0.05 eV per atom and volumes by 1.5% on average. Its competing phases and elements may have used any of our builds. Put on one zero, their energies agreed within 0.13 meV per atom in nine of ten, but about one magnetic run in fifty ended in another state."}, "notes": ["A learned potential took the relaxation's first steps, and DFT finished it. No distortion of lower symmetry was looked for, except any that an order of spins or orbitals brings, so the crystal may be unstable against one.", "The values with spin–orbit coupling rest on a further run, with no atom moved. All the others leave it out. In our tests on six compounds, our DFT code and VASP differed by 0.01 eV per atom on average in the coupling's effect on the formation energy.", "The hull is built from a list of measured and predicted phases of these elements, in the same method. Most of those were relaxed by a learned potential and then loosely by DFT, which in a few left the potential's cell as it was.", "In our tests the cohesive energies of 22 transition metals missed by 0.4 eV per atom on average, and a compound carries its elements' errors in proportion.", "The states at the Fermi level are averaged over about 0.1 eV.", "A label such as Sn1 counts that element's sites, in the structure's order.", "The formation energy is relative to fcc Ca, fcc Pt and grey Sn.", "Our list of phases has no other structure of this formula, so none was compared.", "r²SCAN puts grey tin, the reference for Sn, about 0.1 eV per atom too far below white tin, the metal (against the real difference in Mehl et al., arXiv:2010.07168). So a metal's formation energy can be about 0.1 eV too high for each Sn atom, as our fit to measured intermetallics also finds, with a wide scatter. That changes its energy above the hull only where elemental Sn is a competing phase."], "structure": {"cell": {"a": 4.339, "b": 7.86, "c": 8.993, "beta": 103.32}, "sites": [["Ca", "2e", 0.3613, 0.25, 0.7364], ["Pt", "2e", 0.7135, 0.25, 0.4193], ["Sn", "2a", 0, 0, 0], ["Sn", "2e", 0.5543, 0.25, 0.1089], ["Sn", "4f", 0.1888, 0.0354, 0.3702]], "relaxed_in": "r²SCAN", "before_relaxation": {"source": "a calculated one from the Alexandria database", "space_group": "P2_1/m", "cell": {"a": 4.389, "b": 7.921, "c": 8.952, "beta": 101.96}, "sites": [["Ca", "2e", 0.3437, 0.25, 0.7347], ["Pt", "2e", 0.7283, 0.25, 0.4272], ["Sn", "2a", 0, 0, 0], ["Sn", "2e", 0.5545, 0.25, 0.1119], ["Sn", "4f", 0.1984, 0.0374, 0.3683]]}}, "values": {"formation_energy_eV_per_atom": -0.415, "energy_above_hull_meV_per_atom": 106, "cohesive_energy_eV_per_atom": 3.88, "band_gap_eV": 0.0, "states_at_fermi_level_per_eV_per_atom": 0.37, "unenhanced_sommerfeld_coefficient_mJ_per_K2_per_mol_of_atoms": 0.88, "density_g_per_cm3": 7.9, "volume_Å3_per_atom": 24.87, "magnetic_order": "none", "formation_energy_with_spin_orbit_eV_per_atom": -0.404, "band_gap_with_spin_orbit_eV": 0.0, "states_at_fermi_level_with_spin_orbit_per_eV_per_atom": 0.38, "dimensions_of_bonding": 3, "is_polar": false, "nearest_neighbours_Å": {"Pt–Sn": 2.72, "Sn–Sn": 3.07, "Ca–Sn": 3.25}, "neighbours": {"Ca": "11 Sn at 3.25 to 3.76 Å and 2 Pt at 3.51 and 3.53 Å [2 more Sn at 4.16 Å]", "Pt": "7 Sn at 2.72 to 2.90 Å and 2 Ca at 3.51 and 3.53 Å", "Sn1": "6 Sn (2 at 3.07, 2 at 3.09 and 2 at 3.25 Å) and 4 Ca (2 at 3.69 and 2 at 3.76 Å)", "Sn2": "1 Pt at 2.72 Å, 8 Sn (4 at 3.07 to 3.09 and 4 at 3.55 to 3.60 Å) and 1 Ca at 3.26 Å", "Sn3": "3 Pt (1 at 2.78, 1 at 2.79 and 1 at 2.90 Å), 6 Sn at 3.19 to 3.60 Å and 3 Ca (1 at 3.25, 1 at 3.26 and 1 at 3.62 Å)"}, "lowest_mixture_of_other_formulas": [{"formula": "Ca2Pt3Sn5", "space_group": "Pnma", "share_of_atoms": 0.556, "formation_energy_eV_per_atom": -0.773, "structure_is_from": "the Materials Project"}, {"formula": "Sn", "share_of_atoms": 0.278}, {"formula": "CaSn2", "space_group": "R-3m", "share_of_atoms": 0.167, "formation_energy_eV_per_atom": -0.548, "structure_is_by_analogy": true}], "energy_above_that_mixture_meV_per_atom": 106}, "notes_on_the_results": {"notes": ["No moments survive from a start with parallel spins."]}, "run_times": {"relaxation_and_ground_state": ["The learned potential PET-MAD, first guess at the structure, which DFT may not use (12 atoms): 11 s on 4 vCPUs (AMD EPYC).", "Our DFT code, r²SCAN single point, 2 runs (12 atoms): 22 s (112 k-points, light settings) and 43 s (45 k-points, spin-polarised) on 4 vCPUs (Intel Xeon).", "Our DFT code, r²SCAN single point, 2 runs (12 atoms): 8 s (112 k-points, spin-polarised, light settings) and 13 s (330 k-points) on 16 vCPUs.", "Our DFT code, r²SCAN relaxation, 2 runs (12 atoms, 6 steps): 22 s (144 k-points) and 23 s (330 k-points) on 16 vCPUs.", "Our DFT code, r²SCAN single point with band energies (12 atoms, 160 k-points, bands at 238 k-points): 41 s on 16 vCPUs (Intel Xeon).", "Our DFT code, r²SCAN single point with density of states (12 atoms, 72 k-points, 576-point k-mesh for the density of states): 20 s on 16 vCPUs (Intel Xeon).", "Our DFT code, r²SCAN+SOC single point with density of states (12 atoms, 72 k-points, 576-point k-mesh for the density of states): 77 s on 16 vCPUs (Intel Xeon).", "Together these used 59 vCPU-minutes."]}}